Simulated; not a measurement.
{"material": "amorphous Si₇₆Zr₁₅Al₉ oxide", "nominal_atomic_percent": {"Al": 3.05, "O": 66.16, "Si": 25.72, "Zr": 5.08}, "how_its_cells_were_made": "The learned potential PET-MAD-S 1.6 cooled 6 melts of about 100 atoms (starting temperature 4000 to 4500 K) at 88 to 99 K/ps, with its pressure corrected to DFT's, to 45% of their starting temperature, and then to 300 K in a few ps. VASP, in r²SCAN+rVV10 without spin, then relaxed each glass's atoms and volume at 0 K. Springs kept the hot anions from pairing. So fast a quench leaves more disorder than a real glass has, and the composition may really crystallise or unmix.", "cell": "Number 6 of 6. One cell's values scatter about the glass's.", "atoms_in_the_cell": {"Al": 2, "O": 65, "Si": 26, "Zr": 5}, "structure": {"method": "A learned potential's quench, last relaxed in r²SCAN+rVV10 by our DFT code.", "cubic_cell_side_angstrom": 11.283, "positions_angstrom": {"Al": [[8.04, 5.48, 3.82], [4.61, 9.19, 5.01]], "O": [[8.71, 6.75, 7.93], [10.19, 8.28, 4.17], [7.54, 3.86, 3.45], [7.88, 8.84, 3.07], [5.87, 0.0, 8.34], [2.4, 0.19, 0.62], [4.59, 5.18, 3.21], [9.57, 2.65, 0.16], [3.54, 6.7, 8.05], [4.06, 0.68, 2.86], [9.62, 0.13, 10.61], [10.98, 3.3, 5.06], [6.29, 10.91, 1.74], [2.38, 8.49, 9.73], [0.48, 9.64, 5.84], [2.94, 9.57, 4.6], [9.17, 5.46, 5.14], [10.0, 8.58, 1.58], [0.15, 9.62, 10.93], [3.32, 2.69, 0.99], [4.28, 6.87, 10.57], [6.1, 6.68, 7.37], [5.55, 10.28, 4.02], [4.0, 1.97, 7.13], [10.9, 11.02, 1.86], [6.88, 6.72, 9.85], [1.18, 1.79, 2.34], [1.28, 11.22, 3.94], [8.25, 0.12, 7.75], [2.4, 0.05, 6.45], [11.01, 4.55, 10.33], [6.6, 1.43, 3.66], [11.24, 4.14, 1.62], [1.93, 5.91, 9.95], [8.42, 2.29, 5.4], [4.93, 9.25, 9.47], [10.85, 7.4, 6.58], [5.59, 5.01, 0.32], [2.33, 5.36, 1.56], [4.08, 9.47, 1.08], [8.88, 6.44, 2.64], [10.59, 1.19, 6.53], [5.83, 3.13, 5.41], [9.15, 9.4, 6.33], [0.54, 5.91, 3.47], [7.18, 8.92, 8.11], [9.56, 9.38, 8.98], [3.14, 0.19, 9.01], [4.23, 6.25, 5.61], [0.13, 11.13, 8.68], [0.28, 6.54, 0.68], [1.37, 9.14, 1.93], [7.65, 1.59, 9.84], [6.66, 6.27, 4.48], [6.54, 2.4, 7.72], [4.97, 9.33, 6.69], [1.43, 1.96, 7.94], [4.85, 7.9, 3.75], [4.8, 4.41, 7.48], [0.91, 2.34, 11.14], [10.22, 1.15, 3.91], [6.24, 7.52, 0.93], [10.13, 2.11, 8.94], [10.89, 5.09, 7.36], [10.89, 6.95, 9.32]], "Si": [[10.47, 8.7, 5.68], [11.22, 1.34, 8.01], [11.25, 9.54, 1.27], [2.0, 1.77, 0.92], [7.08, 1.07, 8.42], [7.13, 2.72, 4.47], [9.23, 7.98, 2.86], [7.24, 7.14, 8.37], [5.63, 0.34, 3.04], [0.75, 5.55, 1.93], [10.33, 6.48, 7.87], [0.17, 0.72, 3.0], [2.78, 1.05, 7.69], [11.01, 3.42, 0.19], [5.26, 2.96, 6.91], [10.55, 10.37, 9.82], [8.61, 9.83, 7.76], [5.11, 6.31, 4.22], [3.03, 7.01, 9.56], [10.01, 2.04, 5.25], [4.65, 5.98, 7.14], [5.78, 6.52, 11.06], [0.38, 6.03, 10.42], [1.75, 10.45, 5.3], [5.58, 9.72, 8.11], [9.23, 1.65, 10.23]], "Zr": [[3.33, 10.05, 10.43], [6.14, 8.98, 2.24], [11.0, 5.24, 5.27], [2.92, 10.31, 2.41], [4.04, 4.47, 1.47]]}}, "density": {"method": "The volume that VASP's r²SCAN+rVV10 gave after the learned potential's quench.", "known_error": "It was 4% from the measured density (root mean square) in 45 oxide glasses and dense films.", "g_per_cm3": 2.64}, "thermal_conductivity": {"method": "Calculated by the harmonic theory of Allen and Feldman, in r²SCAN+rVV10 without spin, by our plane-wave PAW DFT code. That relaxed the cell's atoms again at its volume, to 0.003 eV/Å, and found its force constants by perturbation theory, at 500 eV and Γ. They were interpolated to 4×4×4 wavevectors, with the long-ranged forces of the Born charges. A mode's diffusivity sums its couplings to the others by the heat flux, and we gave that sum's delta function a Gaussian's standard deviation of 1.5 meV, which is four spacings of the lower half of the modes. The modes have Bose–Einstein statistics, and the structure is frozen at every temperature. Anharmonicity, the long free paths of sound waves, any electrons' heat and a film's interfaces are left out.", "known_error": "It usually reads low, and it failed its check on films. For about 55 bulk oxide glasses at room temperature, it gave a median 0.8 of the measured value, and 0.65 to 1.1 for eight in ten. About a quarter of those were measured as diffusivities, which we multiplied by our own heat capacities. For 19 oxide and nitride films the median was 0.8 too, but that range was 0.5 to 1.6, and it predicted the changes between one laboratory's films no better than assuming none. In–Zn and In–Ga–Zn oxides read 0.45 to 0.75, and no oxide of Hf or Zr could be checked. Other temperatures are nearly unchecked, and the cold values can be much lower still, as Si₃N₄'s was at 100 K.", "at_300_k_w_per_m_k": 0.792, "along_x_y_and_z_at_300_k_w_per_m_k": [0.809, 0.796, 0.771], "by_temperature_w_per_m_k": {"100 K": 0.416, "150 K": 0.565, "200 K": 0.666, "250 K": 0.738, "300 K": 0.792, "400 K": 0.866, "500 K": 0.913, "600 K": 0.944}}, "dielectric_response": {"method": "Perturbation theory in r²SCAN+rVV10 by our DFT code, on a shifted 2×2×2 mesh, with the ions' part from the harmonic modes at Γ. One soft mode can dominate that part in a cell.", "known_error": "These weren't themselves checked against measurements. In 356 oxide cells both constants were a median 2% above those of a method in VASP, whose static constant erred by about 25% against measured oxides. That one was 1.6 to 1.8 times too high for five of nine films with much La or Zr, and only 0.4 to 0.6 of the four highest measured constants, those of Nb₂O₅, SrTa₂O₆, LaLuO₃ and a bismuth borate.", "electronic_dielectric_constant": 2.42, "static_dielectric_constant": 5.17, "mean_born_charges_e": {"Al": 2.67, "O": -1.73, "Si": 3.31, "Zr": 4.15}}, "run_times": ["r²SCAN+rVV10 relaxation, perturbation theory with a field and Allen–Feldman sums in our DFT code (98 atoms): 431 s on 16 vCPUs (AMD EPYC)."]}